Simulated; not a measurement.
{"formula": "Ge5Te4Se", "space_group": "I4/mmm", "property": "a calculation that gave no result", "of": {"calculation": "an absorption spectrum with spin–orbit coupling", "settings": {"gap": "HSE06", "wavelength": 589, "thickness": 500}}, "method": {"name": "an absorption spectrum with spin–orbit coupling, for the crystal as relaxed in r²SCAN+rVV10", "program": "dft"}, "notes": ["The remaining notes are on the crystal's structure and ground state.", "The ground state's two gaps alone don't show whether spin–orbit coupling has inverted the bands."], "caution": "The crystal's structure or ground state is in some doubt; see the notes after the results.", "structure": {"cell": {"a": 4.158, "c": 29.33}, "sites": [["Ge", "2a", 0, 0, 0], ["Ge", "4e", 0, 0, 0.2013], ["Ge", "4e", 0, 0, 0.4046], ["Te", "4e", 0, 0, 0.0994], ["Te", "4e", 0, 0, 0.3012], ["Se", "2b", 0, 0, 0.5]], "relaxed_in": "r²SCAN+rVV10", "starting_structure": "a calculated one from the Materials Project"}, "ground_state": {"method": "r²SCAN+rVV10", "program": "dft", "energy_above_hull_meV_per_atom": 70, "magnetic_order": "none"}, "notes_on_the_results": {"notes": ["With spin–orbit coupling r²SCAN's bands have no gap, against 0.08 eV without it, and a metal's spectrum with the coupling hasn't been set up here.", "The remaining notes are on the crystal's structure and ground state.", "In r²SCAN+rVV10, a gap as narrow as this crystal's is often half the real one, or less."]}, "run_times": {"this_calculation": ["r²SCAN single point, 2 runs (10 atoms): 9 s (243 k-points) and 10 s (49 k-points) on 4 vCPUs (AMD EPYC).", "r²SCAN single point with band energies, 4 runs (10 atoms, 128 k-points): from 8 s (bands at 8 k-points) to 30 s (bands at 40 k-points) on 4 vCPUs (AMD EPYC), summing to 64 s.", "r²SCAN+SOC single point with band energies (10 atoms, 81 k-points, with a search for the band edges over many further k-points): 3.0 min on 16 vCPUs (AMD EPYC).", "Together these used 54 vCPU-minutes."]}}